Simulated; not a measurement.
{"formula": "Nb5Ir4Ga", "space_group": "P4/mmm", "property": "orbital make-up of the electronic states", "method": {"name": "r²SCAN, with Löwdin's projections of the states", "program": "our DFT code", "known_error": "In our tests on 61 crystals, our DFT code and VASP agreed within 0.05 eV on a centre and 1 point on a share nine times in ten, but another choice of orbitals often changes a share by 10 to 60% of itself, and typically moves a centre by 0.1 eV, or by 0.3 for an early metal's d and 0.7 for a metal's p."}, "notes": ["Our DFT code projects the states on free atoms' orbitals, made orthogonal by Löwdin's method, and our own script averages over energy, so counts and shares are approximate.", "A shell's centre is the mean energy of the middle 80% of its filled states, over all its element's atoms, and its marks are the means around their 10% and 90% points. Its count includes its share of the bonds, so a formally empty shell has one too.", "Energies are from the Fermi level, and states are counted down to −12 eV, or −17 for Nb 4d, Ga 4s and Ga 4p. A shell may have gaps between its marks, so its centre is a mean and needn't be a level. Weight in a distant band can pull a mark far out, and the centre too.", "Densities of states are of both spins, and are converged to about 5%, except beside narrow peaks and in dips. Those at the Fermi level are averaged over about 0.1 eV, so beside a steep edge they take in its tail.", "The rest of the states lies in shells that aren't named, such as most elements' outer s, or in no orbital, as between the atoms. Most metals' empty p shells aren't projected on, so their neighbours' counts and shares take in part of that weight.", "These states are calculated without spin–orbit coupling, which would split Ir 5d."], "values": {"filled_shells": {"Nb 4d": {"electrons_per_atom": 4.2, "centre_eV": -2.6, "lower_mark_eV": -5.4, "upper_mark_eV": -0.4}, "Ir 5d": {"electrons_per_atom": 7.9, "centre_eV": -3.23, "lower_mark_eV": -5.2, "upper_mark_eV": -1.1}, "Ga 4s": {"electrons_per_atom": 1.0, "centre_eV": -6.98, "lower_mark_eV": -9.5, "upper_mark_eV": -2.8}, "Ga 4p": {"electrons_per_atom": 2.3, "centre_eV": -3.23, "lower_mark_eV": -7.5, "upper_mark_eV": -1.0}}, "states_at_the_fermi_level_per_eV_per_atom": 0.77, "mean_states_per_eV_per_atom_in_ranges_from_the_fermi_level": {"−1.5 to 0 eV": 0.94, "−0.3 to 0 eV": 0.82, "0 to 0.3 eV": 0.67, "0 to 1.5 eV": 0.5}, "shares_at_the_fermi_level_percent": {"Nb 4d": 64, "Ir 5d": 22, "Ga 4p": 3, "Ga 4s": 1, "the rest": 11}, "states_at_the_fermi_level_per_eV_per_atom_of_its_element": {"Nb 4d": 0.97, "Ir 5d": 0.42, "Ga 4s": 0.04, "Ga 4p": 0.21}}, "structure": {"cell": {"a": 2.861, "c": 19.489}, "sites": [["Nb", "1a", 0, 0, 0], ["Nb", "2g", 0, 0, 0.1985], ["Nb", "2g", 0, 0, 0.3956], ["Ir", "2h", 0.5, 0.5, 0.0986], ["Ir", "2h", 0.5, 0.5, 0.2983], ["Ga", "1d", 0.5, 0.5, 0.5]], "relaxed_in": "r²SCAN", "starting_structure": "a calculated one from the Alexandria database"}, "ground_state": {"method": "r²SCAN", "program": "our DFT code", "energy_above_hull_meV_per_atom": 39, "magnetic_order": "none"}, "notes_on_the_results": {"notes": ["Within 1.5 eV of the Fermi level the density of states, per eV and atom and averaged over about 0.1 eV, is highest (1.04) at −0.80 eV. Within 1.5 eV of the Fermi level it is lowest (0.30) at +1.10 eV."]}, "run_times": {"this_property": ["Our DFT code, r²SCAN single point with density of states (10 atoms, 432 k-points, 2,116-point k-mesh for the density of states): 30 s on 16 vCPUs (Intel Xeon)."]}}